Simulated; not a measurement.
{"property": "binding of a point defect to a dislocation", "host": "BAs", "host_structure": "zinc-blende", "dislocation": "90° Shockley partial", "burgers_vector": "1/6⟨112⟩, 1.95 Å long", "line": "⟨110⟩", "glide_plane": "{111}", "core": "As core", "form": "glide set, with the double-period reconstruction", "defect": "Be in place of B", "series": ["Substitutes for B, and its vacancy, at the 90° Shockley partial (As core; double period) in BAs, by defect", "Be in place of B at the dislocations of BAs, by dislocation"], "definition": "The defect's energy in the perfect crystal less that at its best place found at the core, each over the same cell without it, so that a positive value means attraction. The defect is defined by the atoms added and removed, and may take any shape. The main value has the Fermi level 15% of the way up each method's own gap, which is about as near to the middle as the clean cores stay neutral in both r²SCAN and HSE06, and on each side the charge that HSE06 makes stable there, among those found. The cores' own bands keep their filling.", "cell": "A periodic cell of 576 atoms, 13.5 Å long along the line, has two straight dislocations of opposite sign, joined by a ribbon of intrinsic stacking fault. Each lies 17 Å from the nearest other, and the cell was strained to cancel its mean stress, except along the line. The two cores are chemically unlike, and can carry opposite charges, which shifts each one's electrostatic potential. One dislocation takes the defect.", "method": "Plane-wave PAW DFT in our DFT code, at 0 K, with no vibrations or spin–orbit coupling. Every run has a cutoff of 330 eV (the middle of its fade, and below the program's default for many elements), with our DFT code's larger frozen core for As, and Gaussian smearing of 0.01 eV. r²SCAN relaxed the structures, at its own lattice. The values in HSE06 and a dielectric-dependent r²SCAN hybrid (10.7% exact exchange, which is 1/ε∞ in r²SCAN) are single points on those. Each supercell's energy follows our DFT code's search for lower electronic states, magnetic ones included. The reference is a perfect supercell of 576 atoms with the same length along the line. Forces are under 0.02 eV/Å, at the k-point (¼, ¼, ¼). Charged cells have Kumagai and Oba's correction, with r²SCAN's static permittivity (a mean of 9.4), and the two cells are aligned by the potential at the atoms farthest from the cores. A charge counts only where our own test finds its carriers bound to the defect, and not spread through the cell or along a core. A carrier that only a hybrid's own relaxation would trap is missed.", "search": "At the core the learned potential PET-MAD made 65 relaxations, from unlike sites and from random leaps. At each charge of the main search another learned potential relaxed 45 starts. DFT relaxed 15 structures: the lowest of those and some sites picked for their strain or bonding, and at other charges its own lowest and some with a bond opened. The perfect crystal was searched likewise, with 3 in DFT.", "known_errors": "This kind of calculation missed its small check against measurements. In Si, r²SCAN binds neutral O 44% and neutral B 90% more strongly than measured, and neutral Au 53% more weakly, though measurements average over sites. A weaker check of sites, mostly against images of nitride alloys, passed with 9 of 10: in eight cases in GaN, AlN and diamond (four from one experiment) r²SCAN puts the solute on the observed side of the core, as its size alone would, and in GaN it picks the dislocation that gathers more Al, but not the one that gathers more Mg. Binding energies in other hosts, and the charge levels, are unchecked. In 15 repeats, a cell with 1.8 times the atoms changed r²SCAN's binding by 0.025 eV (3%) on average, and by up to 0.08 eV (20%) for a charged dopant in GaAs. In 5, a longer line changed it by 0.016 eV (1%) on average. In 29 random cases, two searches from different seeds, one twice as wide and neither with exchanges of atoms, gave main values within 0.05 eV in 25. For a vacancy and an interstitial in SiC they differed by 0.6 and 0.7 eV (19 and 66%). In 6 cases the energy at some charge differed by over 0.1 eV, so the other charges and the levels are less sure. On 67 bindings in 14 semiconductors, r²SCAN in VASP differed by 0.024 eV (2%) on average, and at most by 0.18 eV (43%), for Cu in InP. That leaves out five in which VASP ended in another spin state, and those in which it gave no value. In 58 tests of r²SCAN, PBEsol and RPBE on small cells, these settings gave forces within 0.5% of those at 600 eV with the default cores.", "doubts": ["A charged defect's binding here includes the electrostatic potential of a charged line, which depends on the distance to the other core, and in a real crystal on its screening."], "charge": {"at_the_core": -1, "in_the_perfect_crystal": -1}, "binding_energy_eV": {"r²SCAN": 1.13, "HSE06": 1.18, "dielectric-dependent r²SCAN hybrid": 1.18}, "agreement": "All find attraction. They span 0.05 eV, or 4% of their mean size.", "by_charge": {"+1": {"r²SCAN at the core": "leaves holes in a band", "r²SCAN in the perfect crystal": "leaves holes in a band"}, "0": {"r²SCAN at the core": "leaves holes in a band", "r²SCAN in the perfect crystal": "leaves holes in a band"}, "−1": {"r²SCAN at the core": "4 As at 2.17–2.28 Å, 0.0 μB", "r²SCAN in the perfect crystal": "4 As at 2.13 Å, 0.0 μB", "binding_eV": {"r²SCAN": 1.13, "HSE06": 1.18}}}, "charge_levels": {"about": "Transitions between the charges that count, in eV above the perfect crystal's valence edge, so with no shallow, hydrogen-like ones. HSE06 has only the charges that r²SCAN makes stable, or nearly so, in or near its gap, at the core or in the crystal. The core's are given only within the window in which the clean core stays neutral, as judged by the clean array's bands and by opening a bond to trap two carriers. Here it's narrowed by a deeper trap, which separate runs found by relaxing a guest's charged form without the guest.", "r²SCAN": {"crystal's_gap": 1.4, "in_the_perfect_crystal": "none found", "window": [0.11, 0.23], "at_the_core": "none found", "binding_eV_with_the_Fermi_level_at_the_window's_ends": [1.13, 1.13]}, "HSE06": {"crystal's_gap": 1.84, "in_the_perfect_crystal": "none found", "window": [0.13, 0.6], "at_the_core": "none found", "binding_eV_with_the_Fermi_level_at_the_window's_ends": [1.18, 1.18]}}, "by_place": {"about": "r²SCAN's binding at each unlike place that it relaxed, with the charge −1 there and in the perfect crystal.", "columns": ["x from the core's middle (Å)", "y", "the clean site's volume (% over the crystal's)", "nearest atoms", "binding (eV)"], "rows": [[2.2, 2.6, 9.9, "4 As at 2.17–2.28 Å", 1.13], [-0.4, 0.0, 1.2, "4 As at 2.11–2.18 Å", 1.05], [0.9, 0.0, 1.9, "4 As at 2.12–2.18 Å", 1.04], [-0.8, 2.7, 7.4, "4 As at 2.14–2.25 Å", 1.02], [-2.6, -2.9, -4.3, "4 As at 2.09–2.11 Å", 0.08], [9.1, 8.4, 0.3, "4 As at 2.13–2.14 Å", 0.02, "between the dislocations"]]}, "structures_in_r²SCAN": {"about": "Of the main states. Atoms are given in Å from the guest, with z along the line, and at the core y normal to {111}. The crystal's nearest neighbours are 2.07 Å apart. A Löwdin charge depends on its basis, and suits only a comparison of the two places.", "clean_core": {"period_ang": 6.77, "in_6.77_ang_of_line": {"rings_of_3_4_5_or_7_atoms": {"5": 4, "7": 8}, "atoms_without_their_four_usual_neighbours": {"As bonded to 1 As and 3 B": 4}}, "shortest_and_longest_bonds_ang": {"B–As": [2.02, 2.24], "As–As": [2.54, 2.55]}, "least_and_greatest_bond_angle_deg": [94, 134]}, "at_the_core": {"ang_from_the_core's_middle": 3.4, "side": "away from the extra half-plane (stretched)", "clean_site's_Voronoi_volume_percent_over_the_crystal's": 9.9, "clean_site's_neighbours": {"As": 4}, "electron's_potential_energy_at_the_clean_site_over_the_far_atoms'_eV": -0.93, "nearest_atoms": "4 As at 2.17–2.28 Å", "ang_off_its_site": 0.05, "host_atoms_that_moved_over_0.3_bonds": 0, "Lowdin_charge_e": 1.36, "moment_added_to_the_cell_muB": 0.0, "charge_correction_eV": 0.09, "atoms": ["Be 0.00 0.00 0.00", "As 1.18 -0.59 1.72", "As 1.21 -0.60 -1.72", "As -0.01 2.22 0.00", "As -2.17 -0.68 0.08", "B 0.15 0.12 -3.38", "B 0.15 0.12 3.41", "B 1.43 -2.65 1.65", "B -3.04 0.05 -1.66", "B -0.99 2.91 1.69", "B -0.99 2.92 -1.69", "B 1.97 2.93 -0.01", "B -3.06 0.04 1.78", "B 3.11 0.16 1.70", "As 0.67 -3.49 -0.15", "B 3.13 0.16 -1.71", "B 1.60 -2.66 -1.77"]}, "in_the_perfect_crystal": {"nearest_atoms": "4 As at 2.13 Å", "ang_off_its_site": 0.0, "host_atoms_that_moved_over_0.3_bonds": 0, "Lowdin_charge_e": 1.38, "moment_added_to_the_cell_muB": 0.0, "charge_correction_eV": 0.09, "atoms": ["Be 0.00 0.00 0.00", "As 1.01 -0.71 1.74", "As 1.01 -0.71 -1.74", "As -2.01 -0.71 0.00", "As 0.00 2.13 0.00", "B 0.02 -0.01 3.40", "B 0.02 -0.01 -3.40", "B -1.98 -2.77 0.00", "B -2.96 -0.01 -1.69", "B -2.96 -0.01 1.69", "B -0.98 2.79 -1.69", "B 1.95 2.79 0.00", "B -0.98 2.79 1.69", "B 2.94 -0.01 -1.71", "B 0.99 -2.77 -1.71", "B 0.99 -2.77 1.71", "B 2.94 -0.01 1.71"]}}, "run_times": ["r²SCAN relaxation of the host alone in the dipole's cell, with a search for lower electronic states, in our DFT code (576 atoms): 20 s on one H100.", "a search of a defect's sites and shapes, with the learned potential PET-MAD, 2 runs (576 atoms): 179 to 327 s each on 16 vCPUs (AMD EPYC, AMD EPYC 9755).", "r²SCAN relaxation of the defect in the dipole's cell, with a search for lower electronic states, in our DFT code, 15 runs (576 atoms): 21 to 49 s each on one H100.", "relaxations with a learned potential, and not DFT, 6 runs (576 atoms): 4 to 8 s each on one shared H100.", "HSE06 single point of the defect in the dipole's cell, with a search for lower electronic states, in our DFT code (576 atoms): 34 s on one H100.", "HSE06 single point of the host alone in the dipole's cell, with a search for lower electronic states, in our DFT code (576 atoms): 34 s on one H100.", "r²SCAN relaxation of carriers that the clean core traps, in the dipole's cell, with a search for lower electronic states, in our DFT code, 2 runs (576 atoms): 22 s each on one H100.", "HSE06 single point of carriers that the clean core traps, in the dipole's cell, with a search for lower electronic states, in our DFT code (576 atoms): 34 s on one H100.", "dielectric-dependent r²SCAN hybrid single point of the defect in the dipole's cell, with a search for lower electronic states, in our DFT code (576 atoms): 44 s on one H100.", "dielectric-dependent r²SCAN hybrid single point of the host alone in the dipole's cell, with a search for lower electronic states, in our DFT code (576 atoms): 42 s on one H100.", "r²SCAN relaxation of the host alone in the perfect supercell, with a search for lower electronic states, in our DFT code (576 atoms): 20 s on one H100.", "r²SCAN relaxation of the defect in the perfect supercell, with a search for lower electronic states, in our DFT code, 3 runs (576 atoms): 22 to 42 s each on one H100.", "HSE06 single point of the defect in the perfect supercell, with a search for lower electronic states, in our DFT code (576 atoms): 38 s on one H100.", "HSE06 single point of the host alone in the perfect supercell, with a search for lower electronic states, in our DFT code (576 atoms): 38 s on one H100.", "dielectric-dependent r²SCAN hybrid single point of the defect in the perfect supercell, with a search for lower electronic states, in our DFT code (576 atoms): 51 s on one H100.", "dielectric-dependent r²SCAN hybrid single point of the host alone in the perfect supercell, with a search for lower electronic states, in our DFT code (576 atoms): 47 s on one H100."]}